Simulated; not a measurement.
{"material": "amorphous Al₈₃Zr₁₇ oxide", "family": "amorphous high-κ oxides", "design": {"base": "Al", "second": "Zr", "second_percent": 17, "third": null, "third_percent": 0, "fourth": null, "fourth_percent": 0, "nitrogen": 0}, "nominal_atomic_percent": {"Al": 32.11, "O": 61.32, "Zr": 6.58}, "method": "The learned potential PET-MAD-S 1.6 cooled 6 melts of about 100 atoms (starting temperature 2900 to 3500 K) at 65 to 76 K/ps, with its pressure corrected to DFT's, to 45% of their starting temperature, and then to 300 K in a few ps. r²SCAN+rVV10 then relaxed each glass's atoms and volume at 0 K. Springs kept the hot anions from pairing. So fast a quench leaves more disorder than a real glass has, and the composition may really crystallise or unmix. VASP then calculated the cells in r²SCAN+rVV10 at one k-point, without spin. A cell counts as relaxed if no force is over 0.15 eV/Å. A learned potential proposes how the ions follow a strain or a field, and directions in which it slides are pinned. That can leave one cell's modulus a fifth too high. The moduli are Voigt's averages, an upper bound. Neighbours are counted within 1.32 times the cation's usual distance to its three nearest anions, and their means are over the cations. The mean bond length averages each kind of bond's median. The formation energy is from the elements' crystals and molecules, whose runs had their own cutoff and k-meshes, with no correction. The electrons' responses are plain r²SCAN's. The spectrum is of independent electrons on a finer mesh, with the empty bands raised by HSE06's shift. Tauc's line is fitted where α is 30,000 to 200,000 per cm, and no gap is given where it ends well below the cells' lowest transitions. The index is at 633 nm, from ε∞ in a finite field, with that spectrum's dispersion.", "check_against_measurements": {"summary": "Against measurements on dense films and bulk glasses of oxides and oxynitrides, this method's mean error, and its root-mean-square error in a change, were: density 1% low and 5% (45 cases); Young's modulus 18% low and 21% (29 cases); index 1% high and 3% (34 cases); dielectric constant κ 3% low and 37% (76 cases); Tauc gap 13% low and 23% (31 cases, and 1 with no value). Over amorphous materials of all sorts, they were 1% high and 2% for 50 bond lengths, and 1% high and 13% for 53 coordination numbers. No formation energy or thermal conductivity was compared.", "properties": {"density": {"bar": "met", "least_change_taken_as_resolved": "12%"}, "Young's modulus": {"bar": "missed, with an error in a change of 21% (23% among films), against a bar of 11% and 64% for predicting no change", "least_change_taken_as_resolved": "26%"}, "refractive index": {"bar": "missed, with an error in a change of 4.1% among films, against a bar of 3.5% and 19% for predicting no change", "least_change_taken_as_resolved": "7%"}, "dielectric constant κ": {"bar": "missed, with an error in a change of 37% (45% among films), against a bar of 15% and 90% for predicting no change", "least_change_taken_as_resolved": "57%"}, "Tauc gap": {"bar": "missed, with an error in a change of 23%, against a bar of 9% and 39% for predicting no change", "least_change_taken_as_resolved": "26%"}, "mean bond length": {"bar": "missed, with an error in a change of 2.7% among films, against a bar of 2% and 22% for predicting no change", "least_change_taken_as_resolved": "4%"}, "mean coordination number": {"bar": "missed, with an error in a change of 13% (15% among films), against a bar of 10% and 69% for predicting no change", "least_change_taken_as_resolved": "17%"}}}, "density_g_per_cm3": {"mean": 3.782, "standard_error": 0.033, "cells": 6}, "youngs_modulus_gpa": {"mean": 171.3, "standard_error": 2.968, "cells": 5}, "refractive_index": {"mean": 1.798, "standard_error": 0.009, "cells": 4}, "static_dielectric_constant": {"mean": 12.301, "standard_error": 1.546, "cells": 4}, "tauc_gap_ev": {"mean": 5.622, "standard_error": 0.081, "cells": 4}, "mean_coordination": {"mean": 5.017, "standard_error": 0.028, "cells": 6}, "mean_bond_length_angstrom": {"mean": 1.89, "standard_error": 0.005, "cells": 6}, "formation_energy_ev_per_atom": {"mean": -3.308, "standard_error": 0.008, "cells": 6}, "reuss_lower_bound_on_youngs_modulus_gpa": 160.638, "neighbours": {"Al": {"O": {"number": 4.724, "median_distance_angstrom": 1.821}}, "O": {"Al": {"number": 2.478, "median_distance_angstrom": 1.821}, "Zr": {"number": 0.689, "median_distance_angstrom": 2.137}}, "Zr": {"O": {"number": 6.462, "median_distance_angstrom": 2.137}}}, "spectrum": {"note": "Near and below the gap it includes the defect states that so fast a quench leaves.", "photon_energy_ev": [4.6, 5.1, 5.6, 6.1, 6.6, 7.1, 7.6, 8.1, 8.6], "epsilon_2": [0.0, 0.0, 0.017, 0.187, 0.645, 1.254, 1.697, 2.03, 2.194]}, "notes_on_the_results": {"remarks": ["Cell 3 gave no elastic constants. They came out unstable, which this method's noise can cause.", "HSE06's highest filled and lowest empty levels at Γ, which may be a defect's, lie 5.50, 5.55, 5.12, 5.40 eV apart in the cells. It puts the six levels on each side of the gap 1.22 eV further apart, on average, than r²SCAN does.", "Tauc's line is fitted to the cells' mean r²SCAN spectrum of independent electrons, raised by that much, where α is 30,000 to 200,000 cm⁻¹. α first reaches 10,000 cm⁻¹ at 5.85 eV and 100,000 cm⁻¹ at 6.65 eV.", "The cells' own indices are 1.811, 1.776, 1.815, 1.788, and those cells' mean density is 3.754 g/cm³."]}, "run_times": ["melt and quench on the learned potential PET-MAD-S 1.6 (with VASP's single points, to correct its pressure), 6 runs (98 to 101 atoms): 3,572 to 6,512 s each on 4 vCPUs (AMD EPYC, Intel Xeon).", "r²SCAN+rVV10 relaxation in VASP, 6 runs (98 to 101 atoms): 153 to 414 s each on 16 vCPUs (AMD EPYC, Intel Xeon).", "r²SCAN response to a field in VASP, 4 runs (98 to 101 atoms): 501 to 1,371 s each on 16 vCPUs (AMD EPYC, Intel Xeon).", "r²SCAN+rVV10 force constants in VASP, 4 runs (98 to 101 atoms): 334 to 509 s each on 16 vCPUs (AMD EPYC, Intel Xeon).", "r²SCAN+rVV10 elastic constants in VASP, 5 runs (98 to 101 atoms): 514 to 1,135 s each on 16 vCPUs (AMD EPYC, Intel Xeon).", "HSE06 levels in VASP, 4 runs (98 to 101 atoms): 97 to 163 s each on 16 vCPUs (AMD EPYC, Intel Xeon).", "r²SCAN optical spectrum in VASP, 4 runs (98 to 101 atoms): 306 to 366 s each on 16 vCPUs (AMD EPYC, Intel Xeon).", "r²SCAN+rVV10 elastic constants in VASP, with no result: 842 s on 16 vCPUs (AMD EPYC)."]}